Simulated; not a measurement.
{"formula": "ZrPd", "space_group": "Pmma", "property": "plasma frequency and Fermi velocity", "method": {"name": "r²SCAN", "program": "The DFT code and BoltzTraP2 26.3.1", "known_error": "In our tests on 28 metals, its plasma frequencies missed the measured ones by 13% in the median and were mostly too high, most of all in the magnets Fe and FeSn, at 1.7 and 2.6 times the measured."}, "notes": ["BoltzTraP2 interpolated the bands from 440 irreducible k-points. The sums over the Fermi surface are at 300 K, without spin–orbit coupling. The plasma frequency is Drude's, unscreened. All electrons are taken to have one mean free path λ, which isn't calculated. Correlations that make electrons heavier are left out."], "structure": {"cell": {"a": 4.755, "b": 2.986, "c": 5.159}, "sites": [["Zr", "2e", 0.25, 0, 0.2151], ["Pd", "2f", 0.25, 0.5, 0.6873]], "relaxed_in": "r²SCAN", "starting_structure": "a calculated one from the Open Quantum Materials Database"}, "values": {"plasma_frequency_eV": 5.3, "rms_fermi_velocity_1e5_m_per_s": 4.67, "resistivity_times_mean_free_path_1e-16_ohm_m2": 8.71, "lowest_plasma_frequency_eV": 4.73, "highest_plasma_frequency_eV": 6.17, "resistivity_times_mean_free_path_along_best_axis_1e-16_ohm_m2": 6.6, "resistivity_times_mean_free_path_along_worst_axis_1e-16_ohm_m2": 10.8}, "ground_state": {"method": "r²SCAN", "program": "dft", "energy_above_hull_meV_per_atom": 61, "magnetic_order": "none"}, "notes_on_the_results": {"notes": ["The plasma frequency is 6.17 eV along b, 4.86 along c and 4.73 along a, with a root mean square of 5.30. On their own k-mesh, these sums have 0.90 states per eV and atom at the Fermi level.", "The resistivity times λ is 6.60 × 10⁻¹⁶ Ω m² along b, 9.93 along a and 10.8 along c, with a harmonic mean of 8.71.", "The remaining notes are on the crystal's structure and ground state.", "The crystal lies 61 meV per atom above another structure of this formula, one from the Materials Project in space group Cmcm."]}, "run_times": {"this_property": ["r²SCAN single point with band energies, 3 runs (4 atoms, 600 k-points): from 14 s (bands at 320 k-points) to 25 s (bands at 440 k-points) on 4 vCPUs (Intel Xeon), summing to 58 s.", "BoltzTraP2, band interpolation and Boltzmann transport, 2 runs (4 atoms, 6 bands): 5 s (168 irreducible k-points) and 5 s (440 irreducible k-points) on 4 vCPUs (AMD EPYC).", "Together these used 4.5 vCPU-minutes."]}}